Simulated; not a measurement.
{"material": "amorphous Si₀.₈Ca₀.₂O₁.₈ on 4H-SiC", "family": "amorphous insulators on GaN and silicon carbide", "design": {"channel": "4H-SiC", "host": "Si", "guest": "Ca", "share": 0.2, "nitrogen": 0}, "what": "one periodic stack of amorphous Si₀.₈Ca₀.₂O₁.₈ and 4H-SiC(0001), with two interfaces", "formula": "Ca8C120H24O84Si152", "method": "Quenched from the melt with the learned potential PET-MAD, and partly relaxed in r²SCAN with the channel's inner planes held. The barriers use this stack's line-up, HSE06 edges for the channel, and dielectric-dependent PBE0 edges for the vibrating glass. The channel is two mirrored halves, whose backs are capped with hydrogen and face each other across a gap.", "check_against_measurements": {"summary": "Barriers for holes were compared with 18 photoemission values from three groups, mostly of simple oxides on GaN. A change of insulator within one group's values was 0.63 eV off, against 1.03 eV for predicting no change, but among the metal oxides alone it was hardly better than predicting no change. Barriers for electrons failed the same check (1.6 eV off, no better than no change), and oxynitrides, the interface's own dipole and the other properties are unchecked.", "properties": {"barrier for holes": {"bar": "missed, with an error in a change of 0.63 eV, where 0.5 was allowed and predicting no change gives 1.03", "least_change_taken_as_resolved": "0.65 eV"}}, "failed": {"barrier for electrons": "an error in a change of 1.63 eV, against a bar of 0.50 and 1.60 for predicting no change"}}, "known_limit": "Against 12 measured cases on GaN and SiC, ten of this method's conduction edges were within about 0.8 eV, as often high as low. MgO's was about 3 eV too low, and that of an oxide of Al and Ti 1.5 eV too high. So a change in the barrier for electrons between insulators was no better than predicting none.", "caveats": ["By our own rule, a cell is partly crystallised if its cations' strongest Bragg peak is over half a perfect crystal's. Glassy ones have 0.15 to 0.4 of it, and some lie between.", "The hybrid's gaps of these glasses can miss those of real films by about 2 eV either way. Silica's is 9.9 eV against a measured 8.9 (Afanas'ev and Stesmans, 2000), and MgO's barriers on GaN are 2.3 eV for holes and 0.1 for electrons, against a measured 1.2 and 2.8 (Supardan and colleagues, 2019)."], "against_photoemission": "This very pair wasn't compared. In the check's SiO₂ on 4H-SiC, the insulator's conduction edge over the channel's valence edge is 0.13 eV above one group's measured value, and the barrier for holes is 0.88 eV above one group's measured value. This design may miss by another amount.", "quench_ps": 13.8, "partly_crystallised": false, "strongest_bragg_peak_of_the_cations": 0.233, "barriers_ev": {"electrons": 2.874, "holes": 2.362}, "r2scan_gap_at_one_k_point_ev": 2.018, "largest_force_left_ev_angstrom": 0.545, "structure_from_learned_potential": {"lattice_angstrom": [[9.228, 5.328, 0.0], [-9.228, 5.328, 0.0], [0.0, 0.0, 49.137]], "sites_fractional": [["Si", 0.0018, 0.5089, 0.5573], ["Si", 0.1659, 0.8374, 0.5555], ["Si", 0.0048, 0.008, 0.5586], ["Si", 0.1655, 0.3369, 0.556], ["Si", 0.3325, 0.6721, 0.5586], ["Si", 0.3333, 0.1702, 0.5554], ["Si", 0.5006, 0.4998, 0.5572], ["Si", 0.6634, 0.8237, 0.5614], ["Si", 0.4969, 0.0037, 0.5566], ["Si", 0.6679, 0.337, 0.5572], ["Si", 0.8356, 0.6702, 0.5563], ["Si", 0.827, 0.1718, 0.5605], ["C", 0.1687, 0.6705, 0.544], ["C", 0.3315, 0.0024, 0.5437], ["C", 0.1661, 0.1708, 0.5433], ["C", 0.3339, 0.505, 0.5455], ["C", 0.5023, 0.8354, 0.5467], ["C", 0.5013, 0.3352, 0.5443], ["C", 0.6674, 0.6668, 0.5448], ["C", 0.8303, 0.001, 0.5491], ["C", 0.6654, 0.1688, 0.5447], ["C", 0.8345, 0.5032, 0.5442], ["C", 0.9996, 0.8399, 0.5442], ["C", 0.9966, 0.3368, 0.5462], ["Si", 0.1672, 0.6669, 0.506], ["Si", 0.3329, 0.0003, 0.5057], ["Si", 0.1662, 0.1669, 0.5058], ["Si", 0.3335, 0.5012, 0.5066], ["Si", 0.5009, 0.8334, 0.5072], ["Si", 0.5005, 0.3339, 0.5061], ["Si", 0.6669, 0.6671, 0.5065], ["Si", 0.8321, 0.9998, 0.508], ["Si", 0.6668, 0.167, 0.5065], ["Si", 0.8335, 0.5004, 0.5061], ["Si", 0.9998, 0.835, 0.5061], ["Si", 0.9987, 0.3336, 0.5069], ["C", 0.1667, 0.5, 0.4938], ["C", 0.3333, 0.8333, 0.4938], ["C", 0.1667, 1.0, 0.4938], ["C", 0.3333, 0.3333, 0.4938], ["C", 0.5, 0.6667, 0.4938], ["C", 0.5, 0.1667, 0.4938], ["C", 0.6667, 0.5, 0.4938], ["C", 0.8333, 0.8333, 0.4938], ["C", 0.6667, 1.0, 0.4938], ["C", 0.8333, 0.3333, 0.4938], ["C", 0.0, 0.6667, 0.4938], ["C", 0.0, 0.1667, 0.4938], ["Si", 0.1667, 0.5, 0.4552], ["Si", 0.3333, 0.8333, 0.4552], ["Si", 0.1667, 1.0, 0.4552], ["Si", 0.3333, 0.3333, 0.4552], ["Si", 0.5, 0.6667, 0.4552], ["Si", 0.5, 0.1667, 0.4552], ["Si", 0.6667, 0.5, 0.4552], ["Si", 0.8333, 0.8333, 0.4552], ["Si", 0.6667, 1.0, 0.4552], ["Si", 0.8333, 0.3333, 0.4552], ["Si", 0.0, 0.6667, 0.4552], ["Si", 0.0, 0.1667, 0.4552], ["C", 0.1667, 0.6667, 0.4424], ["C", 0.3333, 0.0, 0.4424], ["C", 0.1667, 0.1667, 0.4424], ["C", 0.3333, 0.5, 0.4424], ["C", 0.5, 0.8333, 0.4424], ["C", 0.5, 0.3333, 0.4424], ["C", 0.6667, 0.6667, 0.4424], ["C", 0.8333, 0.0, 0.4424], ["C", 0.6667, 0.1667, 0.4424], ["C", 0.8333, 0.5, 0.4424], ["C", 0.0, 0.8333, 0.4424], ["C", 0.0, 0.3333, 0.4424], ["Si", 0.1667, 0.6667, 0.404], ["Si", 0.3333, 0.0, 0.404], ["Si", 0.1667, 0.1667, 0.404], ["Si", 0.3333, 0.5, 0.404], ["Si", 0.5, 0.8333, 0.404], ["Si", 0.5, 0.3333, 0.404], ["Si", 0.6667, 0.6667, 0.404], ["Si", 0.8333, 0.0, 0.404], ["Si", 0.6667, 0.1667, 0.404], ["Si", 0.8333, 0.5, 0.404], ["Si", 0.0, 0.8333, 0.404], ["Si", 0.0, 0.3333, 0.404], ["C", 1.0, 0.5, 0.3913], ["C", 0.1667, 0.8333, 0.3913], ["C", 0.0, 0.0, 0.3913], ["C", 0.1667, 0.3333, 0.3913], ["C", 0.3333, 0.6667, 0.3913], ["C", 0.3333, 0.1667, 0.3913], ["C", 0.5, 0.5, 0.3913], ["C", 0.6667, 0.8333, 0.3913], ["C", 0.5, 1.0, 0.3913], ["C", 0.6667, 0.3333, 0.3913], ["C", 0.8333, 0.6667, 0.3913], ["C", 0.8333, 0.1667, 0.3913], ["Si", 1.0, 0.5, 0.3527], ["Si", 0.1667, 0.8333, 0.3527], ["Si", 0.0, 0.0, 0.3527], ["Si", 0.1667, 0.3333, 0.3527], ["Si", 0.3333, 0.6667, 0.3527], ["Si", 0.3333, 0.1667, 0.3527], ["Si", 0.5, 0.5, 0.3527], ["Si", 0.6667, 0.8333, 0.3527], ["Si", 0.5, 1.0, 0.3527], ["Si", 0.6667, 0.3333, 0.3527], ["Si", 0.8333, 0.6667, 0.3527], ["Si", 0.8333, 0.1667, 0.3527], ["C", 0.1667, 0.6667, 0.3399], ["C", 0.3333, 0.0, 0.3399], ["C", 0.1667, 0.1667, 0.3399], ["C", 0.3333, 0.5, 0.3399], ["C", 0.5, 0.8333, 0.3399], ["C", 0.5, 0.3333, 0.3399], ["C", 0.6667, 0.6667, 0.3399], ["C", 0.8333, 0.0, 0.3399], ["C", 0.6667, 0.1667, 0.3399], ["C", 0.8333, 0.5, 0.3399], ["C", 0.0, 0.8333, 0.3399], ["C", 0.0, 0.3333, 0.3399], ["H", 0.1667, 0.6667, 0.3181], ["H", 0.3333, 0.0, 0.3181], ["H", 0.1667, 0.1667, 0.3181], ["H", 0.3333, 0.5, 0.3181], ["H", 0.5, 0.8333, 0.3181], ["H", 0.5, 0.3333, 0.3181], ["H", 0.6667, 0.6667, 0.3181], ["H", 0.8333, 0.0, 0.3181], ["H", 0.6667, 0.1667, 0.3181], ["H", 0.8333, 0.5, 0.3181], ["H", 0.0, 0.8333, 0.3181], ["H", 0.0, 0.3333, 0.3181], ["Si", 0.0013, 0.501, 0.0023], ["Si", 0.1696, 0.836, 0.9996], ["Si", 0.9943, 0.9994, 0.9985], ["Si", 0.1655, 0.3369, 0.9997], ["Si", 0.3317, 0.6662, 0.0008], ["Si", 0.334, 0.1658, 0.9995], ["Si", 0.4982, 0.5025, 0.9993], ["Si", 0.6671, 0.8342, 0.0016], ["Si", 0.4984, 0.0003, 0.0004], ["Si", 0.6687, 0.3349, 0.9997], ["Si", 0.8315, 0.6606, 0.9983], ["Si", 0.8325, 0.1651, 0.0004], ["C", 0.1676, 0.6702, 0.0136], ["C", 0.3331, 0.0012, 0.0137], ["C", 0.1652, 0.1668, 0.0105], ["C", 0.3326, 0.5002, 0.0133], ["C", 0.4987, 0.8332, 0.0126], ["C", 0.4997, 0.3344, 0.0116], ["C", 0.6676, 0.666, 0.0122], ["C", 0.8335, 0.0005, 0.0141], ["C", 0.666, 0.1669, 0.0122], ["C", 0.8334, 0.4997, 0.0133], ["C", 0.9984, 0.8326, 0.0104], ["C", 0.9982, 0.3316, 0.0135], ["Si", 0.1671, 0.6679, 0.0517], ["Si", 0.3332, 0.0002, 0.0515], ["Si", 0.1662, 0.1666, 0.0505], ["Si", 0.3332, 0.4999, 0.0514], ["Si", 0.4995, 0.8333, 0.0513], ["Si", 0.4998, 0.3335, 0.0508], ["Si", 0.6671, 0.6663, 0.051], ["Si", 0.8338, 0.0003, 0.0517], ["Si", 0.6666, 0.1669, 0.0511], ["Si", 0.8331, 0.5001, 0.0515], ["Si", 0.9994, 0.833, 0.0504], ["Si", 0.9996, 0.3326, 0.0516], ["C", 0.1667, 0.5, 0.0639], ["C", 0.3333, 0.8333, 0.0639], ["C", 0.1667, 1.0, 0.0639], ["C", 0.3333, 0.3333, 0.0639], ["C", 0.5, 0.6667, 0.0639], ["C", 0.5, 0.1667, 0.0639], ["C", 0.6667, 0.5, 0.0639], ["C", 0.8333, 0.8333, 0.0639], ["C", 0.6667, 1.0, 0.0639], ["C", 0.8333, 0.3333, 0.0639], ["C", 0.0, 0.6667, 0.0639], ["C", 0.0, 0.1667, 0.0639], ["Si", 0.1667, 0.5, 0.1025], ["Si", 0.3333, 0.8333, 0.1025], ["Si", 0.1667, 1.0, 0.1025], ["Si", 0.3333, 0.3333, 0.1025], ["Si", 0.5, 0.6667, 0.1025], ["Si", 0.5, 0.1667, 0.1025], ["Si", 0.6667, 0.5, 0.1025], ["Si", 0.8333, 0.8333, 0.1025], ["Si", 0.6667, 1.0, 0.1025], ["Si", 0.8333, 0.3333, 0.1025], ["Si", 0.0, 0.6667, 0.1025], ["Si", 0.0, 0.1667, 0.1025], ["C", 0.1667, 0.6667, 0.1153], ["C", 0.3333, 0.0, 0.1153], ["C", 0.1667, 0.1667, 0.1153], ["C", 0.3333, 0.5, 0.1153], ["C", 0.5, 0.8333, 0.1153], ["C", 0.5, 0.3333, 0.1153], ["C", 0.6667, 0.6667, 0.1153], ["C", 0.8333, 0.0, 0.1153], ["C", 0.6667, 0.1667, 0.1153], ["C", 0.8333, 0.5, 0.1153], ["C", 0.0, 0.8333, 0.1153], ["C", 0.0, 0.3333, 0.1153], ["Si", 0.1667, 0.6667, 0.1537], ["Si", 0.3333, 0.0, 0.1537], ["Si", 0.1667, 0.1667, 0.1537], ["Si", 0.3333, 0.5, 0.1537], ["Si", 0.5, 0.8333, 0.1537], ["Si", 0.5, 0.3333, 0.1537], ["Si", 0.6667, 0.6667, 0.1537], ["Si", 0.8333, 0.0, 0.1537], ["Si", 0.6667, 0.1667, 0.1537], ["Si", 0.8333, 0.5, 0.1537], ["Si", 0.0, 0.8333, 0.1537], ["Si", 0.0, 0.3333, 0.1537], ["C", 1.0, 0.5, 0.1664], ["C", 0.1667, 0.8333, 0.1664], ["C", 0.0, 0.0, 0.1664], ["C", 0.1667, 0.3333, 0.1664], ["C", 0.3333, 0.6667, 0.1664], ["C", 0.3333, 0.1667, 0.1664], ["C", 0.5, 0.5, 0.1664], ["C", 0.6667, 0.8333, 0.1664], ["C", 0.5, 1.0, 0.1664], ["C", 0.6667, 0.3333, 0.1664], ["C", 0.8333, 0.6667, 0.1664], ["C", 0.8333, 0.1667, 0.1664], ["Si", 1.0, 0.5, 0.205], ["Si", 0.1667, 0.8333, 0.205], ["Si", 0.0, 0.0, 0.205], ["Si", 0.1667, 0.3333, 0.205], ["Si", 0.3333, 0.6667, 0.205], ["Si", 0.3333, 0.1667, 0.205], ["Si", 0.5, 0.5, 0.205], ["Si", 0.6667, 0.8333, 0.205], ["Si", 0.5, 1.0, 0.205], ["Si", 0.6667, 0.3333, 0.205], ["Si", 0.8333, 0.6667, 0.205], ["Si", 0.8333, 0.1667, 0.205], ["C", 0.1667, 0.6667, 0.2178], ["C", 0.3333, 0.0, 0.2178], ["C", 0.1667, 0.1667, 0.2178], ["C", 0.3333, 0.5, 0.2178], ["C", 0.5, 0.8333, 0.2178], ["C", 0.5, 0.3333, 0.2178], ["C", 0.6667, 0.6667, 0.2178], ["C", 0.8333, 0.0, 0.2178], ["C", 0.6667, 0.1667, 0.2178], ["C", 0.8333, 0.5, 0.2178], ["C", 0.0, 0.8333, 0.2178], ["C", 0.0, 0.3333, 0.2178], ["H", 0.1667, 0.6667, 0.2396], ["H", 0.3333, 0.0, 0.2396], ["H", 0.1667, 0.1667, 0.2396], ["H", 0.3333, 0.5, 0.2396], ["H", 0.5, 0.8333, 0.2396], ["H", 0.5, 0.3333, 0.2396], ["H", 0.6667, 0.6667, 0.2396], ["H", 0.8333, 0.0, 0.2396], ["H", 0.6667, 0.1667, 0.2396], ["H", 0.8333, 0.5, 0.2396], ["H", 0.0, 0.8333, 0.2396], ["H", 0.0, 0.3333, 0.2396], ["O", 0.493, 0.3002, 0.7198], ["O", 0.964, 0.9979, 0.965], ["O", 0.6007, 0.1648, 0.6315], ["O", 0.0313, 0.7248, 0.6342], ["Si", 0.3966, 0.7089, 0.8081], ["O", 0.7236, 0.9234, 0.778], ["Si", 0.4137, 0.016, 0.8061], ["Si", 0.1036, 0.9579, 0.6903], ["O", 0.2108, 0.0702, 0.7138], ["O", 0.6518, 0.8399, 0.8774], ["O", 0.4814, 0.0009, 0.967], ["O", 0.8122, 0.1929, 0.5936], ["O", 0.815, 0.576, 0.8672], ["O", 0.0658, 0.6751, 0.7457], ["Si", 0.0039, 0.6861, 0.6023], ["O", 0.5658, 0.6872, 0.9235], ["Si", 0.7842, 0.7573, 0.7127], ["Si", 0.8977, 0.5631, 0.7408], ["O", 0.1473, 0.8226, 0.5884], ["O", 0.1706, 0.8561, 0.6789], ["O", 0.6297, 0.4768, 0.9261], ["O", 0.7854, 0.4875, 0.7687], ["O", 0.8538, 0.4161, 0.7245], ["Si", 0.0081, 0.5127, 0.9069], ["Si", 0.5039, 0.5209, 0.9332], ["O", 0.2345, 0.6069, 0.7972], ["O", 0.7788, 0.2902, 0.8496], ["Si", 0.4242, 0.9681, 0.8961], ["Ca", 0.075, 0.4228, 0.6323], ["Si", 0.611, 0.2092, 0.8546], ["O", 0.5382, 0.1171, 0.8277], ["O", 0.7998, 0.7223, 0.789], ["O", 0.8127, 0.6471, 0.7304], ["Si", 0.1909, 0.8119, 0.6485], ["O", 0.3212, 0.177, 0.5885], ["O", 0.8652, 0.4666, 0.9255], ["Si", 0.4724, 0.0117, 0.6214], ["O", 0.8232, 0.6315, 0.9651], ["O", 0.5052, 0.4972, 0.5899], ["Ca", 0.6283, 0.2511, 0.7485], ["Si", 0.055, 0.503, 0.8023], ["O", 0.8275, 0.1432, 0.967], ["O", 0.8585, 0.3848, 0.6339], ["O", 0.7132, 0.823, 0.8285], ["O", 0.1956, 0.8585, 0.9661], ["O", 0.9823, 0.6116, 0.805], ["O", 0.1633, 0.322, 0.5895], ["O", 0.1632, 0.3637, 0.9666], ["Ca", 0.3939, 0.2523, 0.8969], ["O", 0.4249, 0.8689, 0.8004], ["O", 0.6787, 0.8535, 0.9686], ["O", 0.2344, 0.2465, 0.6313], ["O", 0.3137, 0.9619, 0.6343], ["Si", 0.3274, 0.253, 0.7137], ["O", 0.3622, 0.4088, 0.9181], ["Ca", 0.9714, 0.0145, 0.8748], ["O", 0.4331, 0.7076, 0.8403], ["Si", 0.2126, 0.9508, 0.8542], ["Si", 0.9435, 0.3192, 0.8549], ["O", 0.9798, 0.3918, 0.885], ["O", 0.6785, 0.3408, 0.5901], ["O", 0.6982, 0.4956, 0.8186], ["Si", 0.694, 0.7869, 0.796], ["O", 0.4239, 0.0749, 0.776], ["O", 0.0978, 0.3149, 0.6681], ["O", 0.5718, 0.5778, 0.8566], ["Si", 0.7436, 0.2771, 0.6132], ["O", 0.8996, 0.8118, 0.8987], ["O", 0.0101, 0.5412, 0.5908], ["O", 0.2243, 0.0907, 0.869], ["O", 0.6701, 0.5874, 0.6351], ["O", 0.4958, 0.513, 0.9666], ["O", 0.3376, 0.2976, 0.6802], ["O", 0.4956, 0.8167, 0.742], ["O", 0.0417, 0.8271, 0.8546], ["O", 0.3548, 0.0197, 0.9212], ["O", 0.1456, 0.5278, 0.9241], ["O", 0.7239, 0.1014, 0.7407], ["O", 0.3247, 0.6803, 0.5921], ["Si", 0.3841, 0.7186, 0.6236], ["O", 0.4762, 0.0138, 0.5888], ["Si", 0.6684, 0.9337, 0.7466], ["O", 0.514, 0.6726, 0.7921], ["O", 0.6474, 0.7762, 0.5941], ["Si", 0.8237, 0.5842, 0.7961], ["Ca", 0.6024, 0.462, 0.6733], ["O", 0.0449, 0.4421, 0.8329], ["Si", 0.619, 0.8397, 0.9096], ["O", 0.7619, 0.8753, 0.7294], ["Ca", 0.968, 0.297, 0.7384], ["Si", 0.9484, 0.7225, 0.8807], ["Si", 0.1851, 0.2342, 0.6629], ["Si", 0.1874, 0.1891, 0.6014], ["O", 0.8584, 0.6753, 0.5896], ["O", 0.6304, 0.6496, 0.6983], ["O", 0.3113, 0.6486, 0.9676], ["Si", 0.8151, 0.9944, 0.9546], ["O", 0.2448, 0.6896, 0.6433], ["O", 0.9926, 0.3887, 0.7786], ["O", 0.5532, 0.1202, 0.8833], ["O", 0.0217, 0.5061, 0.9696], ["O", 0.0393, 0.0396, 0.592], ["O", 0.95, 0.1761, 0.8543], ["Si", 0.3402, 0.0018, 0.9542], ["Ca", 0.2933, 0.8354, 0.755], ["Si", 0.1636, 0.5095, 0.9555], ["O", 0.9357, 0.8503, 0.6964], ["O", 0.0528, 0.669, 0.8944], ["Si", 0.5891, 0.7355, 0.8513], ["O", 0.3091, 0.8952, 0.8718], ["O", 0.3364, 0.1443, 0.966], ["Si", 0.6678, 0.502, 0.8505], ["O", 0.5055, 0.8836, 0.6295], ["O", 0.7711, 0.9725, 0.9226], ["O", 0.4423, 0.6115, 0.6309], ["O", 0.4885, 0.8776, 0.9104], ["O", 0.2627, 0.9689, 0.8224], ["Ca", 0.4624, 0.5815, 0.7338], ["O", 0.6827, 0.3471, 0.9666], ["Si", 0.7572, 0.4856, 0.9455], ["O", 0.0991, 0.059, 0.6664], ["O", 0.5631, 0.3333, 0.8599], ["O", 0.2714, 0.3483, 0.7296], ["Si", 0.5829, 0.6216, 0.6137]]}, "structure_after_r2scan": {"lattice_angstrom": [[9.228, 5.328, 0.0], [-9.228, 5.328, 0.0], [0.0, 0.0, 49.137]], "sites_fractional": [["Si", 0.0011, 0.5067, 0.5574], ["Si", 0.1655, 0.8356, 0.5555], ["Si", 0.0039, 0.0051, 0.5585], ["Si", 0.1659, 0.3342, 0.5571], ["Si", 0.3321, 0.6703, 0.5587], ["Si", 0.3333, 0.1686, 0.5555], ["Si", 0.5001, 0.4987, 0.5572], ["Si", 0.6631, 0.8229, 0.5611], ["Si", 0.496, 0.002, 0.5567], ["Si", 0.6671, 0.3355, 0.5571], ["Si", 0.8352, 0.6688, 0.556], ["Si", 0.8264, 0.1701, 0.5607], ["C", 0.1681, 0.6687, 0.5442], ["C", 0.3312, 0.0009, 0.5437], ["C", 0.1658, 0.1693, 0.5435], ["C", 0.3326, 0.5026, 0.5458], ["C", 0.5017, 0.8343, 0.5467], ["C", 0.5009, 0.3341, 0.5444], ["C", 0.6669, 0.6656, 0.5447], ["C", 0.8301, 0.0, 0.5492], ["C", 0.6647, 0.1671, 0.5448], ["C", 0.8338, 0.5013, 0.5442], ["C", 0.9995, 0.8382, 0.544], ["C", 0.9974, 0.335, 0.5469], ["Si", 0.1671, 0.6666, 0.5062], ["Si", 0.3327, 1.0, 0.5058], ["Si", 0.1662, 0.1669, 0.5059], ["Si", 0.3331, 0.5006, 0.5068], ["Si", 0.5007, 0.8332, 0.5072], ["Si", 0.5005, 0.3336, 0.5062], ["Si", 0.6668, 0.6668, 0.5065], ["Si", 0.8321, 0.9996, 0.5079], ["Si", 0.6666, 0.1666, 0.5066], ["Si", 0.8333, 0.5, 0.5062], ["Si", 0.9998, 0.8347, 0.5061], ["Si", 0.999, 0.3334, 0.5072], ["C", 0.1667, 0.5, 0.4938], ["C", 0.3333, 0.8333, 0.4938], ["C", 0.1667, 1.0, 0.4938], ["C", 0.3333, 0.3333, 0.4938], ["C", 0.5, 0.6667, 0.4938], ["C", 0.5, 0.1667, 0.4938], ["C", 0.6667, 0.5, 0.4938], ["C", 0.8333, 0.8333, 0.4938], ["C", 0.6667, 1.0, 0.4938], ["C", 0.8333, 0.3333, 0.4938], ["C", 0.0, 0.6667, 0.4938], ["C", 0.0, 0.1667, 0.4938], ["Si", 0.1667, 0.5, 0.4552], ["Si", 0.3333, 0.8333, 0.4552], ["Si", 0.1667, 1.0, 0.4552], ["Si", 0.3333, 0.3333, 0.4552], ["Si", 0.5, 0.6667, 0.4552], ["Si", 0.5, 0.1667, 0.4552], ["Si", 0.6667, 0.5, 0.4552], ["Si", 0.8333, 0.8333, 0.4552], ["Si", 0.6667, 1.0, 0.4552], ["Si", 0.8333, 0.3333, 0.4552], ["Si", 0.0, 0.6667, 0.4552], ["Si", 0.0, 0.1667, 0.4552], ["C", 0.1667, 0.6667, 0.4424], ["C", 0.3333, 0.0, 0.4424], ["C", 0.1667, 0.1667, 0.4424], ["C", 0.3333, 0.5, 0.4424], ["C", 0.5, 0.8333, 0.4424], ["C", 0.5, 0.3333, 0.4424], ["C", 0.6667, 0.6667, 0.4424], ["C", 0.8333, 0.0, 0.4424], ["C", 0.6667, 0.1667, 0.4424], ["C", 0.8333, 0.5, 0.4424], ["C", 0.0, 0.8333, 0.4424], ["C", 0.0, 0.3333, 0.4424], ["Si", 0.1667, 0.6667, 0.404], ["Si", 0.3333, 0.0, 0.404], ["Si", 0.1667, 0.1667, 0.404], ["Si", 0.3333, 0.5, 0.404], ["Si", 0.5, 0.8333, 0.404], ["Si", 0.5, 0.3333, 0.404], ["Si", 0.6667, 0.6667, 0.404], ["Si", 0.8333, 0.0, 0.404], ["Si", 0.6667, 0.1667, 0.404], ["Si", 0.8333, 0.5, 0.404], ["Si", 0.0, 0.8333, 0.404], ["Si", 0.0, 0.3333, 0.404], ["C", 1.0, 0.5, 0.3913], ["C", 0.1667, 0.8333, 0.3913], ["C", 0.0, 0.0, 0.3913], ["C", 0.1667, 0.3333, 0.3913], ["C", 0.3333, 0.6667, 0.3913], ["C", 0.3333, 0.1667, 0.3913], ["C", 0.5, 0.5, 0.3913], ["C", 0.6667, 0.8333, 0.3913], ["C", 0.5, 1.0, 0.3913], ["C", 0.6667, 0.3333, 0.3913], ["C", 0.8333, 0.6667, 0.3913], ["C", 0.8333, 0.1667, 0.3913], ["Si", 1.0, 0.5, 0.3527], ["Si", 0.1667, 0.8333, 0.3527], ["Si", 0.0, 0.0, 0.3527], ["Si", 0.1667, 0.3333, 0.3527], ["Si", 0.3333, 0.6667, 0.3527], ["Si", 0.3333, 0.1667, 0.3527], ["Si", 0.5, 0.5, 0.3527], ["Si", 0.6667, 0.8333, 0.3527], ["Si", 0.5, 1.0, 0.3527], ["Si", 0.6667, 0.3333, 0.3527], ["Si", 0.8333, 0.6667, 0.3527], ["Si", 0.8333, 0.1667, 0.3527], ["C", 0.1667, 0.6667, 0.3399], ["C", 0.3333, 0.0, 0.3399], ["C", 0.1667, 0.1667, 0.3399], ["C", 0.3333, 0.5, 0.3399], ["C", 0.5, 0.8333, 0.3399], ["C", 0.5, 0.3333, 0.3399], ["C", 0.6667, 0.6667, 0.3399], ["C", 0.8333, 0.0, 0.3399], ["C", 0.6667, 0.1667, 0.3399], ["C", 0.8333, 0.5, 0.3399], ["C", 0.0, 0.8333, 0.3399], ["C", 0.0, 0.3333, 0.3399], ["H", 0.1667, 0.6667, 0.3181], ["H", 0.3333, 0.0, 0.3181], ["H", 0.1667, 0.1667, 0.3181], ["H", 0.3333, 0.5, 0.3181], ["H", 0.5, 0.8333, 0.3181], ["H", 0.5, 0.3333, 0.3181], ["H", 0.6667, 0.6667, 0.3181], ["H", 0.8333, 0.0, 0.3181], ["H", 0.6667, 0.1667, 0.3181], ["H", 0.8333, 0.5, 0.3181], ["H", 0.0, 0.8333, 0.3181], ["H", 0.0, 0.3333, 0.3181], ["Si", 0.003, 0.4998, 0.0024], ["Si", 0.1711, 0.8349, 0.9996], ["Si", 0.9943, 0.9968, 0.9985], ["Si", 0.1666, 0.3349, 0.9997], ["Si", 0.3334, 0.665, 0.0013], ["Si", 0.3352, 0.1635, 0.9992], ["Si", 0.4976, 0.4974, 0.9987], ["Si", 0.6666, 0.8316, 0.0016], ["Si", 0.4996, 0.9989, 0.0007], ["Si", 0.6709, 0.3331, 0.0001], ["Si", 0.8328, 0.6592, 0.9987], ["Si", 0.8325, 0.1623, 0.0001], ["C", 0.1688, 0.669, 0.0138], ["C", 0.334, 0.9996, 0.0138], ["C", 0.166, 0.1649, 0.0103], ["C", 0.3342, 0.4982, 0.0132], ["C", 0.4996, 0.8319, 0.0129], ["C", 0.5009, 0.332, 0.0117], ["C", 0.6668, 0.6629, 0.0118], ["C", 0.8335, 0.9982, 0.0141], ["C", 0.6674, 0.1652, 0.0124], ["C", 0.8352, 0.4985, 0.0136], ["C", 0.9995, 0.8312, 0.0105], ["C", 0.9985, 0.3293, 0.0132], ["Si", 0.1673, 0.6679, 0.0516], ["Si", 0.3333, 0.9999, 0.0515], ["Si", 0.1663, 0.1663, 0.0503], ["Si", 0.3335, 0.4995, 0.0513], ["Si", 0.4995, 0.833, 0.0514], ["Si", 0.4999, 0.3329, 0.0506], ["Si", 0.6668, 0.6656, 0.0507], ["Si", 0.8338, 0.0, 0.0516], ["Si", 0.6668, 0.1665, 0.0511], ["Si", 0.8335, 0.4999, 0.0515], ["Si", 0.9996, 0.8328, 0.0503], ["Si", 0.9994, 0.332, 0.0514], ["C", 0.1667, 0.5, 0.0639], ["C", 0.3333, 0.8333, 0.0639], ["C", 0.1667, 1.0, 0.0639], ["C", 0.3333, 0.3333, 0.0639], ["C", 0.5, 0.6667, 0.0639], ["C", 0.5, 0.1667, 0.0639], ["C", 0.6667, 0.5, 0.0639], ["C", 0.8333, 0.8333, 0.0639], ["C", 0.6667, 1.0, 0.0639], ["C", 0.8333, 0.3333, 0.0639], ["C", 0.0, 0.6667, 0.0639], ["C", 0.0, 0.1667, 0.0639], ["Si", 0.1667, 0.5, 0.1025], ["Si", 0.3333, 0.8333, 0.1025], ["Si", 0.1667, 1.0, 0.1025], ["Si", 0.3333, 0.3333, 0.1025], ["Si", 0.5, 0.6667, 0.1025], ["Si", 0.5, 0.1667, 0.1025], ["Si", 0.6667, 0.5, 0.1025], ["Si", 0.8333, 0.8333, 0.1025], ["Si", 0.6667, 1.0, 0.1025], ["Si", 0.8333, 0.3333, 0.1025], ["Si", 0.0, 0.6667, 0.1025], ["Si", 0.0, 0.1667, 0.1025], ["C", 0.1667, 0.6667, 0.1153], ["C", 0.3333, 0.0, 0.1153], ["C", 0.1667, 0.1667, 0.1153], ["C", 0.3333, 0.5, 0.1153], ["C", 0.5, 0.8333, 0.1153], ["C", 0.5, 0.3333, 0.1153], ["C", 0.6667, 0.6667, 0.1153], ["C", 0.8333, 0.0, 0.1153], ["C", 0.6667, 0.1667, 0.1153], ["C", 0.8333, 0.5, 0.1153], ["C", 0.0, 0.8333, 0.1153], ["C", 0.0, 0.3333, 0.1153], ["Si", 0.1667, 0.6667, 0.1537], ["Si", 0.3333, 0.0, 0.1537], ["Si", 0.1667, 0.1667, 0.1537], ["Si", 0.3333, 0.5, 0.1537], ["Si", 0.5, 0.8333, 0.1537], ["Si", 0.5, 0.3333, 0.1537], ["Si", 0.6667, 0.6667, 0.1537], ["Si", 0.8333, 0.0, 0.1537], ["Si", 0.6667, 0.1667, 0.1537], ["Si", 0.8333, 0.5, 0.1537], ["Si", 0.0, 0.8333, 0.1537], ["Si", 0.0, 0.3333, 0.1537], ["C", 1.0, 0.5, 0.1664], ["C", 0.1667, 0.8333, 0.1664], ["C", 0.0, 0.0, 0.1664], ["C", 0.1667, 0.3333, 0.1664], ["C", 0.3333, 0.6667, 0.1664], ["C", 0.3333, 0.1667, 0.1664], ["C", 0.5, 0.5, 0.1664], ["C", 0.6667, 0.8333, 0.1664], ["C", 0.5, 1.0, 0.1664], ["C", 0.6667, 0.3333, 0.1664], ["C", 0.8333, 0.6667, 0.1664], ["C", 0.8333, 0.1667, 0.1664], ["Si", 1.0, 0.5, 0.205], ["Si", 0.1667, 0.8333, 0.205], ["Si", 0.0, 0.0, 0.205], ["Si", 0.1667, 0.3333, 0.205], ["Si", 0.3333, 0.6667, 0.205], ["Si", 0.3333, 0.1667, 0.205], ["Si", 0.5, 0.5, 0.205], ["Si", 0.6667, 0.8333, 0.205], ["Si", 0.5, 1.0, 0.205], ["Si", 0.6667, 0.3333, 0.205], ["Si", 0.8333, 0.6667, 0.205], ["Si", 0.8333, 0.1667, 0.205], ["C", 0.1667, 0.6667, 0.2178], ["C", 0.3333, 0.0, 0.2178], ["C", 0.1667, 0.1667, 0.2178], ["C", 0.3333, 0.5, 0.2178], ["C", 0.5, 0.8333, 0.2178], ["C", 0.5, 0.3333, 0.2178], ["C", 0.6667, 0.6667, 0.2178], ["C", 0.8333, 0.0, 0.2178], ["C", 0.6667, 0.1667, 0.2178], ["C", 0.8333, 0.5, 0.2178], ["C", 0.0, 0.8333, 0.2178], ["C", 0.0, 0.3333, 0.2178], ["H", 0.1667, 0.6667, 0.2396], ["H", 0.3333, 0.0, 0.2396], ["H", 0.1667, 0.1667, 0.2396], ["H", 0.3333, 0.5, 0.2396], ["H", 0.5, 0.8333, 0.2396], ["H", 0.5, 0.3333, 0.2396], ["H", 0.6667, 0.6667, 0.2396], ["H", 0.8333, 0.0, 0.2396], ["H", 0.6667, 0.1667, 0.2396], ["H", 0.8333, 0.5, 0.2396], ["H", 0.0, 0.8333, 0.2396], ["H", 0.0, 0.3333, 0.2396], ["O", 0.4883, 0.2534, 0.7223], ["O", 0.9613, 0.9913, 0.9651], ["O", 0.5938, 0.1635, 0.6316], ["O", 0.0287, 0.7182, 0.6339], ["Si", 0.4181, 0.6734, 0.8088], ["O", 0.7373, 0.8851, 0.78], ["Si", 0.456, 0.9869, 0.8062], ["Si", 0.0937, 0.9382, 0.6921], ["O", 0.2045, 0.0419, 0.7158], ["O", 0.6427, 0.8072, 0.8776], ["O", 0.4848, 0.9997, 0.9674], ["O", 0.8103, 0.191, 0.5941], ["O", 0.8457, 0.5602, 0.8645], ["O", 0.0797, 0.6279, 0.7455], ["Si", 0.0031, 0.6838, 0.6019], ["O", 0.5696, 0.6706, 0.9245], ["Si", 0.7835, 0.6929, 0.7122], ["Si", 0.9148, 0.5111, 0.7391], ["O", 0.1471, 0.8201, 0.5885], ["O", 0.1595, 0.8399, 0.679], ["O", 0.6425, 0.4736, 0.9263], ["O", 0.7989, 0.4583, 0.7666], ["O", 0.8759, 0.3556, 0.7271], ["Si", 0.0217, 0.5243, 0.9083], ["Si", 0.5067, 0.5007, 0.9324], ["O", 0.2567, 0.5904, 0.796], ["O", 0.8135, 0.2422, 0.8502], ["Si", 0.4381, 0.9612, 0.8973], ["Ca", 0.0691, 0.4179, 0.6347], ["Si", 0.645, 0.1795, 0.8564], ["O", 0.5677, 0.0942, 0.8287], ["O", 0.8241, 0.6937, 0.7902], ["O", 0.836, 0.5797, 0.7205], ["Si", 0.1874, 0.8045, 0.6484], ["O", 0.3218, 0.1731, 0.5886], ["O", 0.878, 0.4713, 0.9263], ["Si", 0.4681, 0.0078, 0.6216], ["O", 0.828, 0.6307, 0.9655], ["O", 0.5044, 0.4966, 0.59], ["Ca", 0.642, 0.1981, 0.7452], ["Si", 0.0778, 0.476, 0.8023], ["O", 0.8262, 0.1377, 0.9666], ["O", 0.8476, 0.3789, 0.6353], ["O", 0.7286, 0.7847, 0.8304], ["O", 0.1989, 0.8576, 0.9661], ["O", 0.9981, 0.5768, 0.8034], ["O", 0.1651, 0.3151, 0.5909], ["O", 0.1657, 0.3624, 0.9666], ["Ca", 0.3391, 0.3051, 0.874], ["O", 0.4712, 0.8412, 0.8038], ["O", 0.6764, 0.8494, 0.9687], ["O", 0.2287, 0.2164, 0.6328], ["O", 0.3096, 0.9567, 0.6349], ["Si", 0.3285, 0.2202, 0.7152], ["O", 0.3729, 0.3982, 0.9141], ["Ca", 0.98, 0.9895, 0.858], ["O", 0.4394, 0.651, 0.841], ["Si", 0.2378, 0.9363, 0.8494], ["Si", 0.987, 0.3206, 0.8584], ["O", 0.9932, 0.4112, 0.8848], ["O", 0.6769, 0.3385, 0.5902], ["O", 0.7149, 0.4616, 0.8178], ["Si", 0.7094, 0.7467, 0.7974], ["O", 0.4674, 0.0372, 0.7755], ["O", 0.1158, 0.3159, 0.6685], ["O", 0.585, 0.5364, 0.8578], ["Si", 0.7393, 0.2729, 0.6132], ["O", 0.9044, 0.8128, 0.8873], ["O", 0.0071, 0.5372, 0.5911], ["O", 0.2352, 0.0823, 0.8557], ["O", 0.6753, 0.5873, 0.6335], ["O", 0.4869, 0.4905, 0.9657], ["O", 0.3394, 0.2707, 0.6819], ["O", 0.4971, 0.7721, 0.7446], ["O", 0.0694, 0.806, 0.8496], ["O", 0.3641, 0.0086, 0.9212], ["O", 0.1571, 0.5311, 0.9245], ["O", 0.7469, 0.0378, 0.7382], ["O", 0.3242, 0.6775, 0.5923], ["Si", 0.3844, 0.7159, 0.6236], ["O", 0.4744, 0.01, 0.589], ["Si", 0.6737, 0.8736, 0.7482], ["O", 0.5324, 0.6305, 0.7939], ["O", 0.6474, 0.7765, 0.5938], ["Si", 0.8396, 0.5491, 0.7947], ["Ca", 0.6255, 0.4327, 0.666], ["O", 0.0779, 0.4318, 0.8338], ["Si", 0.6166, 0.8204, 0.9103], ["O", 0.7247, 0.7577, 0.7364], ["Ca", 1.0, 0.249, 0.7411], ["Si", 0.9687, 0.7189, 0.8764], ["Si", 0.1876, 0.2189, 0.6645], ["Si", 0.1857, 0.1786, 0.602], ["O", 0.8592, 0.6756, 0.5893], ["O", 0.6377, 0.5978, 0.6949], ["O", 0.3159, 0.6486, 0.9681], ["Si", 0.8131, 0.9882, 0.9544], ["O", 0.2441, 0.6846, 0.6435], ["O", 0.0185, 0.3518, 0.7804], ["O", 0.5894, 0.09, 0.8843], ["O", 0.0269, 0.5065, 0.9696], ["O", 0.0379, 0.0321, 0.5918], ["O", 0.0539, 0.2177, 0.8636], ["Si", 0.3447, 0.0006, 0.954], ["Ca", 0.2986, 0.786, 0.7594], ["Si", 0.1693, 0.51, 0.9562], ["O", 0.9292, 0.8341, 0.7013], ["O", 0.0672, 0.6832, 0.8966], ["Si", 0.5997, 0.6967, 0.8532], ["O", 0.3295, 0.9001, 0.8714], ["O", 0.3398, 0.1419, 0.9659], ["Si", 0.6931, 0.4712, 0.8502], ["O", 0.5033, 0.8817, 0.6299], ["O", 0.7663, 0.9573, 0.9225], ["O", 0.4463, 0.6124, 0.6311], ["O", 0.4819, 0.8508, 0.9109], ["O", 0.2947, 0.9314, 0.8186], ["Ca", 0.4646, 0.5513, 0.7279], ["O", 0.6921, 0.3455, 0.9671], ["Si", 0.7658, 0.4839, 0.9465], ["O", 0.0839, 0.0456, 0.6704], ["O", 0.5972, 0.3052, 0.8605], ["O", 0.2681, 0.3139, 0.7308], ["Si", 0.5849, 0.6229, 0.6132]]}, "definitions": "The barrier for holes is the channel's valence edge less the insulator's, and that for electrons is the insulator's conduction edge less the channel's. By our own rule, the glass's valence edge passes over one filled level for every 20 anions, which in oxides usually puts it 0.2 to 0.7 eV under the highest, and with nitrogen can put it further. Its conduction edge passes over up to as many empty levels that are spread over fewer than ten atoms.", "run_times": ["r²SCAN and HSE06 on the channel's crystal (8 atoms): 8 s on 16 vCPUs (Intel Xeon).", "melt, quench and vibrations of the glass with PET-MAD, 6 runs (112 atoms): 963 to 2,879 s each on 4 vCPUs (AMD EPYC, Intel Xeon).", "r²SCAN relaxation of the glass in the DFT code, 6 runs (112 atoms): 143 to 340 s each on 16 vCPUs (AMD EPYC).", "levels of the glass in the DFT code, once with HSE06 and twice with dielectric-dependent PBE0, 6 runs (112 atoms): 212 to 683 s each on 16 vCPUs (AMD EPYC, Intel Xeon).", "melt and quench of the insulator on the channel with PET-MAD, 10 runs (292 atoms): 801 to 4,091 s each on 16 vCPUs (AMD EPYC, Intel Xeon).", "r²SCAN relaxation of the stack in the DFT code, 10 runs (388 atoms): 167 to 301 s each on 16 vCPUs (AMD EPYC)."]}